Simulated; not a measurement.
{"formula": "Ti4Mo2Ga3C3", "space_group": "C2/c", "property": "plasma frequency and Fermi velocity", "method": {"name": "r²SCAN", "program": "The DFT code and BoltzTraP2 26.3.1", "known_error": "In our tests on 28 metals, its plasma frequencies missed the measured ones by 13% in the median and were mostly too high, most of all in the magnets Fe and FeSn, at 1.7 and 2.6 times the measured."}, "notes": ["BoltzTraP2 interpolated the bands from 1411 irreducible k-points. The sums over the Fermi surface are at 300 K, without spin–orbit coupling. The plasma frequency is Drude's, unscreened. All electrons are taken to have one mean free path λ, which isn't calculated. Correlations that make electrons heavier are left out."], "values": {"plasma_frequency_eV": 2.73, "rms_fermi_velocity_1e5_m_per_s": 3.44, "resistivity_times_mean_free_path_1e-16_ohm_m2": 24.9, "lowest_plasma_frequency_eV": 1.74, "highest_plasma_frequency_eV": 3.22, "resistivity_times_mean_free_path_along_best_axis_1e-16_ohm_m2": 18.5, "resistivity_times_mean_free_path_along_worst_axis_1e-16_ohm_m2": 51.6}, "structure": {"cell": {"a": 9.111, "b": 5.277, "c": 13.636, "beta": 102.82}, "sites": [["Ti", "8f", 0.1128, 0.081, 0.09], ["Ti", "8f", 0.2191, 0.0851, 0.41], ["Mo", "8f", 0.058, 0.4149, 0.9166], ["Ga", "4e", 0, 0.8972, 0.25], ["Ga", "8f", 0.1576, 0.4263, 0.2495], ["C", "4c", 0.25, 0.25, 0], ["C", "8f", 0.0848, 0.2457, 0.5]], "relaxed_in": "r²SCAN", "starting_structure": "a calculated one from the Open Quantum Materials Database"}, "ground_state": {"method": "r²SCAN", "program": "dft", "energy_above_hull_meV_per_atom": 5, "magnetic_order": "none"}, "notes_on_the_results": {"notes": ["The plasma frequency is 3.22 eV at 4° from a, 2.99 along b and 1.74 at 4° from the normal to the ab plane, with a root mean square of 2.73. On their own k-mesh, these sums have 0.32 states per eV and atom at the Fermi level.", "The resistivity times λ is 18.5 × 10⁻¹⁶ Ω m² at 3° from a, 21.3 along b and 51.6 at 3° from the normal to the ab plane, with a harmonic mean of 24.9."]}, "run_times": {"this_property": ["r²SCAN single point with band energies, 8 runs (24 atoms, 192 k-points): from 20 s (bands at 70 k-points) to 1.7 min (bands at 705 k-points) on 16 vCPUs (AMD EPYC), summing to 7.6 min.", "BoltzTraP2, band interpolation and Boltzmann transport, 4 runs (24 atoms, 8 bands): from 2 s (70 irreducible k-points) to 10 s (1,411 irreducible k-points) on 4 vCPUs (AMD EPYC), summing to 18 s.", "Together these used 2.1 vCPU-hours."]}}